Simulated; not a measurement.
{"formula": "Mn2FeTaO6", "space_group": "R3", "property": "infrared spectrum", "method": {"name": "r²SCAN+U (U = 1.7 eV on Mn and 2.5 eV on Fe), from the harmonic vibrations at Γ and the Born charges, with those charges from Berry phases, and with the electronic permittivity in HSE06", "program": "dft", "known_error": "In our tests of r²SCAN on 200 measured infrared and Raman lines of 41 crystals, half of the frequencies were within 1.6% and nine in ten within 7%, soft ones worst, but no intensity was compared with a measurement; none of those tests was on a magnet."}, "notes": ["In our tests HSE06's electronic permittivity was 5% below the measured one in MnO, and 7 to 25% below PBEsol+U's in four oxides.", "By symmetry, the optical modes are 9A + 9E, seen in both Raman and infrared spectra.", "Only a few kinds of bond are examined in naming a mode's motion, so it may also stretch others.", "The lines are at their harmonic, transverse frequencies. Stability away from Γ wasn't calculated. Intensities are areas, averaged over directions and for a mole of the formula as it's written. A relative one has the largest as 100. Brackets give the direction of the field that is absorbed. Only the main shares of the kinetic energy are given.", "The values leave out spin–orbit coupling.", "The remaining notes are on the crystal's structure and ground state.", "A non-collinear magnetic order, of which none was calculated, may be lower.", "In our tests on oxides, the gap in r²SCAN with a U missed measured ones by 0.5 eV on average, and was about as often too wide as too narrow.", "r²SCAN+U can choose the wrong magnetic order, or give one to a crystal that really has none."], "structure": {"cell": {"a": 5.269, "c": 13.924}, "sites": [["Mn", "3a", 0, 0, 0], ["Mn", "3a", 0, 0, 0.4968], ["Fe", "3a", 0, 0, 0.7204], ["Ta", "3a", 0, 0, 0.2172], ["O", "9b", 0.0519, 0.3412, 0.2853], ["O", "9b", 0.0541, 0.7025, 0.7867]], "relaxed_in": "r²SCAN+U (U = 1.7 eV on Mn and 2.5 eV on Fe)", "starting_structure": "a calculated one from the Materials Project"}, "values": {"infrared_active_lines": 18, "strongest_line_cm-1": 343, "its_intensity_km_per_mol": 3179, "total_intensity_km_per_mol": 11274, "highest_polar_longitudinal_frequency_cm-1": 789, "lines": [{"frequency_cm-1": 130, "symmetry": "A (∥ c)", "relative_intensity": 0, "raman_active": true, "kinetic_energy": "Mn 79%, Ta 18%"}, {"frequency_cm-1": 174, "symmetry": "E (⊥ c)", "relative_intensity": 14, "raman_active": true, "kinetic_energy": "Mn 53%, O 31%, Ta 16%"}, {"frequency_cm-1": 182, "symmetry": "A (∥ c)", "relative_intensity": 2, "raman_active": true, "kinetic_energy": "Mn 75%, Fe 18%"}, {"frequency_cm-1": 190, "symmetry": "E (⊥ c)", "relative_intensity": 8, "raman_active": true, "kinetic_energy": "Mn 37%, O 25%, Ta 23%"}, {"frequency_cm-1": 227, "symmetry": "E (⊥ c)", "relative_intensity": 43, "raman_active": true, "kinetic_energy": "O 42%, Mn 36%, Fe 20%"}, {"frequency_cm-1": 228, "symmetry": "A (∥ c)", "relative_intensity": 65, "raman_active": true, "kinetic_energy": "O 69%, Fe 24%"}, {"frequency_cm-1": 237, "symmetry": "E (⊥ c)", "relative_intensity": 2, "raman_active": true, "kinetic_energy": "O 78%"}, {"frequency_cm-1": 286, "symmetry": "A (∥ c)", "relative_intensity": 2, "raman_active": true, "kinetic_energy": "Fe 40%, Ta 30%, Mn 18%"}, {"frequency_cm-1": 288, "symmetry": "E (⊥ c)", "relative_intensity": 15, "raman_active": true, "kinetic_energy": "Fe 43%, O 30%, Mn 18%"}, {"frequency_cm-1": 343, "symmetry": "E (⊥ c)", "relative_intensity": 100, "raman_active": true, "kinetic_energy": "O 83%"}, {"frequency_cm-1": 371, "symmetry": "A (∥ c)", "relative_intensity": 1, "raman_active": true, "kinetic_energy": "O 99%"}, {"frequency_cm-1": 394, "symmetry": "A (∥ c)", "relative_intensity": 1, "raman_active": true, "kinetic_energy": "O 97%"}, {"frequency_cm-1": 446, "symmetry": "E (⊥ c)", "relative_intensity": 14, "raman_active": true, "kinetic_energy": "O 97%"}, {"frequency_cm-1": 482, "symmetry": "A (∥ c)", "relative_intensity": 0, "raman_active": true, "kinetic_energy": "O 99%"}, {"frequency_cm-1": 538, "symmetry": "E (⊥ c)", "relative_intensity": 21, "raman_active": true, "kinetic_energy": "O 97%", "motion": "stretches Fe–O and Ta–O"}, {"frequency_cm-1": 544, "symmetry": "A (∥ c)", "relative_intensity": 35, "raman_active": true, "kinetic_energy": "O 98%", "motion": "stretches Ta–O and Fe–O"}, {"frequency_cm-1": 592, "symmetry": "E (⊥ c)", "relative_intensity": 30, "raman_active": true, "kinetic_energy": "O 96%", "motion": "stretches Ta–O"}, {"frequency_cm-1": 780, "symmetry": "A (∥ c)", "relative_intensity": 1, "raman_active": true, "kinetic_energy": "O 100%", "motion": "stretches Ta–O and Fe–O"}]}, "ground_state": {"method": "r²SCAN+U", "program": "dft", "energy_above_hull_meV_per_atom": 29, "magnetic_order": "antiferromagnetic"}, "notes_on_the_results": {"notes": ["The Born charges, as means over directions and each element's atoms, are 2.39 for Mn, 4.22 for Fe, 6.84 for Ta and −2.64 for O. A line's dipole needn't follow from the mean Born charges, since their principal values run from −4.30 to −1.67 for O."]}, "run_times": {"this_property": ["r²SCAN+U finite-difference Γ-point phonons with their ground state (20 atoms, 64 k-points, spin-polarised): 5.4 min on 16 vCPUs (Intel Xeon).", "r²SCAN+U single point with Berry-phase polarisation, 21 runs (20 atoms, 6×6×6 k-mesh, spin-polarised): 20 to 73 s each on 16 vCPUs, summing to 15 min.", "HSE06 single point (20 atoms, 25 k-points, spin-polarised): 21 s on 16 vCPUs (AMD EPYC).", "HSE06 DFPT permittivity and Born charges with their ground state (20 atoms, 25 k-points, further k-points of its own for the field's response, spin-polarised): 2.4 min on 32 vCPUs (AMD EPYC).", "Together these used 6.9 vCPU-hours."]}}